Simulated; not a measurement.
{"formula": "Nb3Mo(PO4)6", "space_group": "R3", "property": "magnetic ordering temperature, exchange couplings and magnons", "method": {"name": "r²SCAN+U (U = 2.7 eV on Mo) fit to collinear orders' energies, with a classical Monte Carlo", "program": "The DFT code and UppASD 6.0.2", "known_error": "On oxides and fluorides with a U it was mostly too low, and came within a quarter of the measured ordering temperature for 7 of 9 in our first test but only 1 of 11 in a second, where it gave 0.1 to 2 times the measured one, and it was far too high for a ferromagnetic iodide."}, "notes": ["These values belong to the calculated collinear order, which may well not be the real one, and another order would have others.", "The couplings are from the energies of collinear orders, with the relaxed crystal held. 6 runs were made, in cells of up to 68 atoms. The k-meshes have 12 to 16 points.", "The Curie–Weiss temperature is much rougher than an ordering temperature, and can have the wrong sign where couplings compete.", "A coupling's neighbours are the number of such pairs that an atom of its first site has, on average.", "With the same couplings, quantum spins S would have mean-field and Curie–Weiss temperatures (S + 1)/S times as large as these classical ones.", "With a U the couplings and magnons may still be too strong. Classical spins order too low, which can hide that in the temperature.", "The remaining notes are on the crystal's structure and ground state.", "The gap in r²SCAN+U may be too narrow, but a U on Mo or W can also open a gap in a crystal that is really a metal.", "r²SCAN+U can choose the wrong magnetic order, or give one to a crystal that really has none."], "caution": "Some of these results are doubtful; see the notes after them.", "values": {"curie_temperature_K": 0.48, "mean_field_temperature_K": 0.64, "curie_weiss_temperature_K": 0.64, "model_keeps_the_order": true, "magnon_bandwidth_meV": 0.15, "mean_spins_with_what_they_induce_μB": {"Mo": 3.0}, "chief_couplings": [{"pair": "Mo–Mo", "distance_Å": 8.69, "neighbours": 6, "J_meV": 0.02}, {"pair": "Mo–Mo", "distance_Å": 8.98, "neighbours": 6, "J_meV": 0.01}]}, "structure": {"cell": {"a": 8.69, "c": 22.347}, "sites": [["Nb", "3a", 0, 0, 0], ["Nb", "3a", 0, 0, 0.216], ["Nb", "3a", 0, 0, 0.4984], ["Mo", "3a", 0, 0, 0.7151], ["P", "9b", 0.0502, 0.6627, 0.774], ["P", "9b", 0.0519, 0.3832, 0.2752], ["O", "9b", -0.0024, 0.1875, 0.263], ["O", "9b", 0.0209, 0.1945, 0.5516], ["O", "9b", 0.058, 0.8372, 0.7687], ["O", "9b", 0.0496, 0.8463, 0.053], ["O", "9b", 0.1607, 0.6852, 0.1151], ["O", "9b", 0.1497, 0.6608, 0.8305], ["O", "9b", 0.1755, 0.4571, 0.619], ["O", "9b", 0.1722, 0.4456, 0.3283]], "relaxed_in": "r²SCAN+U (U = 2.7 eV on Mo)", "starting_structure": "a guess, made by putting other elements into another crystal's structure, and relaxing or resizing it with learned potentials"}, "ground_state": {"method": "r²SCAN+U", "program": "dft", "energy_above_hull_meV_per_atom": 0, "magnetic_order": "ferromagnetic", "kind_of_order_is_decided_in_this_method": false}, "notes_on_the_results": {"notes": ["They are fitted to E = −Σ J e·e over pairs of unit vectors, so a positive J favours parallel spins. There are 2 couplings, out to 9.0 Å, which take in those of longer bonds. The fit misses the energies by 0.00 meV per spin, where those energies span 0.11 meV per spin.", "All of one atom's couplings add up to: Mo +0.16 meV.", "In the model this order is stable against every small turn, so no spiral, canting or other order lies lower.", "The order's stiffness depends on distant couplings, which stand in for all longer ones, so the Monte Carlo's figure is rough.", "The magnons are from linear spin-wave theory without anisotropy, and the stiffness D of ħω = Dq² is 1.2 meV Å², the geometric mean of three principal values that run from 0.59 to 1.8. That is an exchange stiffness A of 0.00 pJ/m. But the long waves depend too much on distant couplings for that to be given as a value.", "The remaining notes are on the crystal's structure and ground state.", "The magnetic order is undecided, since the lowest states are too close to rank with confidence. The spins lie 8.7 Å or more apart and hardly couple, so they would be paramagnetic at all but the lowest temperatures."]}, "run_times": {"this_property": ["r²SCAN+U single point, 6 runs (68 atoms, spin-polarised): from 24 s (16 k-points) to 55 s (12 k-points) on 16 vCPUs (AMD EPYC), summing to 4.1 min.", "UppASD, classical Heisenberg Monte Carlo temperature scan with the model's ground state and spin waves (1 spin and 6 couplings per cell, supercells of some thousands of spins): 23 s on 16 vCPUs (AMD EPYC).", "Together these used 71 vCPU-minutes."]}}